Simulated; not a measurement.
{"formula": "BN", "space_group": "F-43m", "property": "the optical frequencies, with the atoms that move in each", "method": {"name": "lattice dynamics at Γ, starting from the crystal as relaxed in SCAN", "program": "VASP 6.6.1", "run_in": "SCAN", "as_run": ["VASP calculated the vibrations at Γ from displacements in SCAN, for the relaxed crystal."], "in_general": "The harmonic frequencies at the zone centre of the primitive cell are calculated in the ground state's own method and magnetic order, for a metal or an insulator. They leave out the longitudinal shift, anharmonicity and the rest of the zone, so they can't show that a crystal is stable. Against 15 or more crystals' measurements, r²SCAN's and HSE06's highest frequency was typically 2 or 3% off, more if soft. Our DFT code gives the force constants, or VASP the forces on displaced atoms, from which our own scripts take them. The scripts impose the crystal's symmetry and the acoustic sum rule, and find the modes."}, "notes": ["VASP calculated the vibrations at Γ from displacements in SCAN, for the relaxed crystal."], "values": {"lowest_optical_vibration_at_Γ_in_cm⁻¹": 1047, "highest_vibration_at_Γ_without_the_longitudinal_shift_in_cm⁻¹": 1047}, "structure": {"cell": {"a": 3.605}, "sites": [["B", "4a", 0, 0, 0], ["N", "4c", 0.25, 0.25, 0.25]], "relaxed_in": "SCAN", "starting_structure": "a measured one from the Crystallography Open Database"}, "notes_on_the_results": {"notes": ["Optical vibrations at Γ in cm⁻¹: 1047 (×3). Its kinetic energy is 56% B and 44% N. In a polar crystal these are the transverse frequencies.", "Each element's frequency in cm⁻¹, if one of its atoms moved in every primitive cell, all in step, with the other atoms held, as a root mean square over sites and directions: B 787 and N 691. That leaves out the forces between an atom and its own copies, the nearest 2.5 Å away, so an atom that moved alone could be far faster. The root mean square of all the frequencies at Γ, with the three acoustic ones as zero, is 741 cm⁻¹."]}, "run_times": {"this_calculation": ["VASP, SCAN forces in one displaced cell for Γ phonons, 4 runs (2 atoms, 9×9×9 k-mesh): 20 to 30 s each on 16 vCPUs (AMD EPYC), summing to 94 s."]}}